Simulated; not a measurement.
{"step": "Ru(Me-amd)* → Ru* + Me-amd*", "abbreviations": {"Me-amd": "N,N'-dimethylacetamidinate, C4H9N2"}, "face": "Ru(0001)", "about": "Part of a network of reactions for the thermal atomic layer deposition of Ru on itself. The slab was cut from the crystal at rev-vdW-DF2's lattice (a = 2.711, c = 4.276 Å), and is 6.4 Å thick, with its lowest 50% of atoms held. In rev-vdW-DF2's tests of this slab with Cl, CO and an adatom, a finer k-mesh than the energies' moved an energy of adsorption by up to 0.01 eV (0.5%), a wider cell (where the site was the same) by 0.01 eV (0.6%), and more held layers by 0.07 eV (3.3%), where the percentages are of those energies' mean size.", "method": "Plane-wave PAW DFT in our DFT code. rev-vdW-DF2 made the structures and vibrations, from starts that learned potentials proposed, and r²SCAN+rVV10, optB88-vdW and RPBE are single points on those structures. optB88-vdW is close kin to rev-vdW-DF2, so their agreement shows little, and RPBE has no dispersion, so it binds large fragments too weakly. A star marks what is adsorbed. Each fragment is alone in its cell on a clean face, where a film that grows is crowded and rough. Energies are electronic, with no zero-point energy unless they say so. The slab is Ru64, with its lowest 32 atoms held, in a cell of 1.02 nm² by 25 Å, with a dipole correction. Its k-mesh is 2×2 shifted for structures and 3×3 shifted for energies, which are extrapolated from a Gaussian smearing of 0.2 eV. Each energy had a search for lower electronic states. rev-vdW-DF2's also tested for a magnet, and the other methods have spin only where it found one. Wavenumbers are with the slab held still, so by the reduced mass the stretch of a bond to one of its atoms is too low, by up to about half where that atom is much the lighter. Reactants and products are each at their lowest found, and apart, from runs that aren't among those timed here. Atoms count as bonded within 1.22 times the sum of their covalent radii plus 0.1 Å, and hollows of different stacking aren't told apart.", "search": "The learned potential PET-MAD began 32 scans, and refined the lowest, which it also tried at 24 other places. DFT tried 2 of the lowest paths, and a lower one may exist. Moves between sites and conformers are taken to be faster than the step. One calculator jumped between all these structures, which is the likely cause of any warning on its trajectory's energy.", "known_errors": ["Against 15 barriers of small molecules on Ru, Rh, Ir and NiAl, derived from measurements (three are those of functionals that match molecular beams, one of them RPBE), the mean absolute error was 0.41 eV (46% of the mean size) in rev-vdW-DF2, 0.50 (55%) in r²SCAN+rVV10, 0.35 (39%) in optB88-vdW and 0.16 (18%) in RPBE. On average rev-vdW-DF2 put the 7 from the gas 0.56 eV (77%) too low, the 5 splittings on the surface 0.29 eV (31%) too low and the 3 recombinations 0.28 eV (22%) too high. In rev-vdW-DF2, 29 differences between them of over 0.2 eV (0.87 on average) were 58% off, and 86% had the right sign. So rev-vdW-DF2 missed our pass mark (0.2 eV and 25%, with differences under 50% off and 85% right in sign). RPBE met it. Trends between faces are barely tested. No measured case had a halogen, a precursor or a large ligand, or was on Mo or a silicide.", "In all 26 whole reactions that were checked against tabulated enthalpies (of metal halides, carbonyls and RuO₄), all four methods put the way from the gaseous precursor to the film too far uphill, by a mean 1.6 to 1.9 eV a molecule (47% to 57% of the mean size). Their spread doesn't show this error, and how it's shared among the steps is unknown.", "A random 162 steps were searched again on PET-MAD alone, about three times as hard and from another seed. In rev-vdW-DF2 its top was over 0.1 eV lower (about 14% of a typical barrier) in 24, and that much higher in 11. Only 10 of the lower ones were converged saddles that lead to the products, and those were at most 0.5 eV lower.", "As a test of the program alone, VASP made r²SCAN+rVV10 single points on the same structures for 1099 steps of smaller fragments without spin. Its barriers differed from our DFT code's by a mean 0.004 eV (0.6% of their mean size), and by at most 0.03."], "outcome": "The top is a saddle that was converged on DFT's forces, with a negative curvature along its mode. DFT relaxations from its two sides gave the structures before and after it. Those could stop at 0.05 eV/Å, so either may be a shelf and no true minimum.", "top_above_the_reactants_eV": {"rev-vdW-DF2": 0.24, "r²SCAN+rVV10": 0.27, "optB88-vdW": 0.22, "RPBE": 0.22, "range": "0.05 eV, 21% of their mean size (0.05 eV without RPBE)"}, "reaction_energy_eV": {"rev-vdW-DF2": -0.22, "r²SCAN+rVV10": -0.22, "optB88-vdW": -0.2, "RPBE": -0.21, "range": "0.02 eV, 9% of their mean size (0.02 eV without RPBE)", "signs": "agree"}, "rates": {"about": "By transition-state theory, at kT/h over the highest in free energy of the top and the two sides, with no tunnelling, diffusion or count of equivalent paths. Where two fragments meet, a constant is per site, and is to be multiplied by both coverages. The adsorbate's atoms vibrate harmonically on a rigid slab, with imaginary modes and those under 50 cm⁻¹ raised to that, which understates the entropy of what is loosely bound.", "°C": [200, 300, 400], "forward": {"rev-vdW-DF2_zero_point_change_to_the_top_eV": -0.01, "rev-vdW-DF2_prefactor_over_the_top_at_300_°C_per_s": "4.6e+12", "log10_rate_constant_per_s": {"rev-vdW-DF2": [10.2, 10.6, 11.0], "r²SCAN+rVV10": [9.9, 10.4, 10.7], "optB88-vdW": [10.4, 10.8, 11.1], "RPBE": [10.4, 10.8, 11.1], "range": [0.5, 0.4, 0.4], "range_without_RPBE": [0.5, 0.4, 0.4]}}, "backward": {"rev-vdW-DF2_zero_point_change_to_the_top_eV": 0.01, "rev-vdW-DF2_prefactor_over_the_top_at_300_°C_per_s": "1.3e+12", "log10_rate_constant_per_s": {"rev-vdW-DF2": [7.1, 7.9, 8.6], "r²SCAN+rVV10": [6.8, 7.7, 8.4], "optB88-vdW": [7.5, 8.3, 8.9], "RPBE": [7.4, 8.2, 8.8], "range": [0.7, 0.6, 0.5], "range_without_RPBE": [0.7, 0.6, 0.5]}}}, "in_rev-vdW-DF2": {"apart": {"Ru(Me-amd)*": "Ru to 3 Ru; N to 1 Ru (×2)", "Ru*": "Ru to 3 Ru", "Me-amd*": "N to 2 Ru; N to 1 Ru"}, "along_the_path": {"before": {"eV_against_the_top_on_the_structures_mesh": -0.02, "parting_Ru1–N6_Å": 2.16, "bonded": "Ru to 4 Ru; N to 1 Ru (×2)"}, "top": {"eV_against_the_top_on_the_structures_mesh": 0.0, "parting_Ru1–N6_Å": 2.3, "bonded": "Ru to 4 Ru; N to 1 Ru (×2)"}, "after": {"eV_against_the_top_on_the_structures_mesh": -0.16, "parting_Ru1–N6_Å": 3.32, "bonded": "Ru to 3 Ru; N to 1 Ru (×2)"}}, "at_the_top": {"bonds_to_the_slab_Å": {"Ru1–Ru(s)": [2.27, 2.33, 2.75, 3.0], "N6–Ru(s)": [2.19], "N12–Ru(s)": [2.11]}, "own_bonds_Å": {"Ru1–N6": 2.3, "C2–N6": 1.48, "N6–C7": 1.39, "C7–C8": 1.51, "C7–N12": 1.32, "N12–C13": 1.47}, "bader_charge_e": -0.3, "bader_charges_e": {"Ru1": 0.08, "C2": 0.29, "N6": -1.03, "C7": 0.96, "C8": 0.02, "N12": -1.1, "C13": 0.31}, "work_function_eV": {"clean": 5.3, "with_it": 3.72}, "d_band_centre_of_the_bonded_atoms_when_clean_eV": -1.46, "largest_move_of_a_slab_atom_Å": 0.2, "wavenumbers_cm-1": "20i 53 89 99 116 138 153 167 210 227 237 242 285 339 378 451 507 537 601 791 936 996 1005 1068 1078 1086 1099 1118 1269 1350 1361 1386 1398 1408 1420 1423 1443 1457 1505 2870 2894 2932 2955 2962 2974 2985 3004 3088", "structure_Å": "Ru1 0.00 0.00 1.70; C2 -1.66 2.23 3.03; H3 -2.54 2.89 3.13; H4 -1.26 1.99 4.03; H5 -0.88 2.78 2.48; N6 -1.99 1.01 2.26; C7 -2.89 0.15 2.87; C8 -3.23 0.39 4.32; H9 -3.60 1.42 4.45; H10 -2.34 0.29 4.97; H11 -4.00 -0.29 4.69; N12 -3.46 -0.83 2.19; C13 -4.25 -1.84 2.91; H14 -4.27 -2.76 2.30; H15 -3.80 -2.11 3.88; H16 -5.29 -1.51 3.05; Ru(s) -0.92 -1.19 -0.01; Ru(s) -2.17 1.33 0.11; Ru(s) 1.96 -1.05 0.08; Ru(s) 0.60 1.51 0.03; Ru(s) -3.51 -1.01 0.09"}}, "run_times": ["a search for a fragment's poses with the learned potential PET-MAD (80 atoms): 421 s on 16 vCPUs (AMD EPYC).", "a search for a step's saddles with the learned potential PET-MAD (80 atoms): 878 s on 16 vCPUs (AMD EPYC).", "rev-vdW-DF2 search for a saddle and its ends in our DFT code, with the learned potential PET-MAD choosing the steps (80 atoms): 466 s on 16 vCPUs (AMD EPYC).", "rev-vdW-DF2 relaxation of a slab in our DFT code (64 atoms): 29 s on 16 vCPUs (AMD EPYC).", "rev-vdW-DF2 single point on a slab in our DFT code, with a search for lower electronic states, 3 runs (64 to 80 atoms): 18 to 324 s each on 16 vCPUs (AMD EPYC).", "r²SCAN+rVV10 single point on a slab in our DFT code, with a search for lower electronic states, 2 runs (64 to 80 atoms): 115 to 127 s each on 16 vCPUs (AMD EPYC).", "optB88-vdW single point on a slab in our DFT code, with a search for lower electronic states, 2 runs (64 to 80 atoms): 35 to 52 s each on 16 vCPUs (AMD EPYC).", "RPBE single point on a slab in our DFT code, with a search for lower electronic states, 2 runs (64 to 80 atoms): 31 to 36 s each on 16 vCPUs (AMD EPYC).", "rev-vdW-DF2 force constants of an adsorbate by finite differences in our DFT code, 3 runs (80 atoms): 390 to 461 s each on 16 vCPUs (AMD EPYC)."]}